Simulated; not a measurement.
{"formula": "CaRu2Ge2", "space_group": "I4/mmm", "property": "dilute substitutional solute", "of": {"solute": "Ga"}, "method": {"name": "r²SCAN supercell, relaxed in a fixed cell and corrected for its strain", "program": "dft", "known_error": "In pure non-magnetic metals, plain r²SCAN missed 22 measured heats of solution by 0.13 eV on average and up to 0.5, 32 changes of volume by 0.6 Å³ and up to 3.8, with transition metals' the worst, and 18 bindings with a vacancy by 0.07 eV and up to 0.2, and all three heats at saturation were 0.3 to 0.7 eV too high; no compound was checked."}, "notes": ["One atom of Ga took the place of one of Ge or Ru or Ca in a supercell of 50 atoms that repeats every 9.5 Å, and the atoms were relaxed in the fixed cell. Each of three unlike sites was calculated."], "caution": "Some of these results are doubtful; see the notes after them.", "structure": {"cell": {"a": 4.259, "c": 9.948}, "sites": [["Ca", "2a", 0, 0, 0], ["Ru", "4d", 0, 0.5, 0.25], ["Ge", "4e", 0, 0, 0.3662]], "relaxed_in": "r²SCAN", "starting_structure": "a calculated one from the Materials Project"}, "values": {"replaces": "Ge", "heat_of_solution_from_its_element_eV": -0.37, "chemical_potential_of_the_replaced_atom_for_that_heat_from_its_element_eV": -1.0, "heat_of_solution_at_saturation_eV": 0.29, "change_of_volume_Å3_per_solute_atom": 0.6}, "ground_state": {"method": "r²SCAN", "program": "dft", "energy_above_hull_meV_per_atom": 0, "magnetic_order": "none"}, "notes_on_the_results": {"notes": ["Its heat of solution on Ge is −0.37 eV, counted from α-Ga (space group Cmce), so dissolving it gives off heat. That is for the growth of the host that favours the solute most, with a chemical potential, counted from the element at 0 K, of −1.00 eV for Ge, in equilibrium with elemental Ru and solid CaRuGe from OQMD. The heat would be 0.46 eV on Ru and 1.07 eV on Ca, in the growth that favours each. So those differences needn't be site preferences. The Ga prefers the site of Ge to that of Ru by 1.39 eV where the host is grown poorest in Ge, the site of Ge to that of Ru by 0.01 eV where it is poorest in Ru, and the site of Ge to that of Ru by 0.93 eV where it is poorest in Ca. At saturation the heat on Ge is 0.29 eV, with chemical potentials, counted from the elements at 0 K, of −0.66 eV for Ga and −1.00 eV for Ge, in equilibrium with elemental Ru, solid Ca₂Ru₅Ga₉ (structure by analogy) and solid CaRuGe from OQMD. That heat depends on how stable solid Ca₂Ru₅Ga₉ and solid CaRuGe really are, for which only a predicted structure was used. The higher the heat at saturation, the less dissolves.", "With the Ga on Ge, relaxing moves the nearest atoms: 4 Ru by 0.03 Å outwards; 1 Ge by 0.01 Å inwards. The Ga ends 0.02 Å off the site, and as nearest neighbours has 4 Ru at 2.46 Å and 1 Ge at 2.63 Å. By the cell's stress and the host's bulk modulus, each atom of Ga would swell the crystal by 0.6 Å³, or 3% of a mean atom's volume. This state has no moments, and no run started with one on the solute.", "On Ru the Ga would change the volume by +0.6 Å³, and has 4 Ge at 2.58 Å and 4 Ru at 2.95 Å. On Ca it would change the volume by −2.8 Å³, ends 0.92 Å off the site, and has 4 Ru at 2.59 Å and 5 Ge at 2.77 to 3.09 Å.", "No site between the atoms was calculated. Each cell was relaxed again after the Ga had been pushed 0.3 Å off its place, so that no symmetry could hold it. That lowered the cell's energy by 0.32 eV for the lone Ga on Ca, and the results above are for that form. A lower form may still have been missed. Zero-point motion and the entropy of vibrations are left out.", "The remaining notes are on the crystal's structure and ground state.", "Learned potentials relaxed some other structures of this formula and put them higher, and DFT didn't calculate them, so one may still be lower."]}, "run_times": {"this_property": ["Choice of a supercell: 2 s on 16 vCPUs (AMD EPYC).", "r²SCAN single point, 3 runs (5 atoms, 1,800 k-points): 45 to 52 s each on 4 vCPUs (AMD EPYC), summing to 2.5 min.", "r²SCAN single point, 8 runs (50 atoms): from 42 s (18 k-points, spin-polarised) to 5.2 min (180 k-points) on 16 vCPUs (AMD EPYC), summing to 22 min.", "r²SCAN relaxation in a fixed cell, 10 runs (50 atoms, 18 k-points): from 27 s (4 steps) to 67 s (7 steps) on 16 vCPUs (AMD EPYC), summing to 7.8 min.", "Together these used 8.2 vCPU-hours.", "Its runs, timed or not, include those on the perfect crystal, but not any shared ones behind its elements' energies and its competing phases."]}}